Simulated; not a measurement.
{"step": "dmap* + O* → CH3N(CH2)CH2CH(CH3)O* + OH*", "abbreviations": {"dmap": "1-dimethylamino-2-propoxide, C5H12NO"}, "face": "Ni(111)", "about": "Part of a network of reactions for the thermal atomic layer deposition of Ni on itself. The slab was cut from the crystal at rev-vdW-DF2's lattice (a = 3.497 Å), and is 6.1 Å thick, with its lowest 50% of atoms held. It's a magnet in rev-vdW-DF2, with up to 0.7 μB on an atom, and the learned potentials that proposed its structures take no spin. In rev-vdW-DF2's tests of this slab with Cl, CO and an adatom, a finer k-mesh than the energies' moved an energy of adsorption by up to 0.01 eV (0.8%), a wider cell (where the site was the same) by 0.007 eV (0.4%), and more held layers by 0.01 eV (0.6%), where the percentages are of those energies' mean size. r²SCAN+rVV10 makes the clean slab a stronger magnet than rev-vdW-DF2 does (0.81 μB an atom against 0.65), and can stand apart on it: counted from CH₄ and H₂, it puts a C atom 0.48 eV higher, against at most 0.13 on the pure metals without spin.", "method": "Plane-wave PAW DFT in our DFT code. rev-vdW-DF2 made the structures and vibrations, from starts that learned potentials proposed, and r²SCAN+rVV10, optB88-vdW and RPBE are single points on those structures. optB88-vdW is close kin to rev-vdW-DF2, so their agreement shows little, and RPBE has no dispersion, so it binds large fragments too weakly. A star marks what is adsorbed. Each fragment is alone in its cell on a clean face, where a film that grows is crowded and rough. Energies are electronic, with no zero-point energy unless they say so. The slab is Ni64, with its lowest 32 atoms held, in a cell of 0.85 nm² by 22.5 Å, with a dipole correction. Its k-mesh is 2×2 shifted for structures and 3×3 shifted for energies, which are extrapolated from a Gaussian smearing of 0.2 eV. Each energy had a search for lower electronic states. rev-vdW-DF2's also tested for a magnet, and the other methods have spin only where it found one. Wavenumbers are with the slab held still, so by the reduced mass the stretch of a bond to one of its atoms is too low, by up to about half where that atom is much the lighter. Reactants and products are each at their lowest found, and apart, from runs that aren't among those timed here. Atoms count as bonded within 1.22 times the sum of their covalent radii plus 0.1 Å, and hollows of different stacking aren't told apart.", "search": "The learned potential PET-MAD began 18 scans and 40 guesses with the bonds half made, and refined the lowest, which it also tried at 24 other places. Another learned potential climbed from 32 copies of the lowest tops. DFT tried 2 of the lowest paths, and a lower one may exist. Moves between sites and conformers are taken to be faster than the step. One calculator jumped between all these structures, which is the likely cause of any warning on its trajectory's energy.", "known_errors": ["Against 15 barriers of small molecules on Ru, Rh, Ir and NiAl, derived from measurements (three are those of functionals that match molecular beams, one of them RPBE), the mean absolute error was 0.41 eV (46% of the mean size) in rev-vdW-DF2, 0.50 (55%) in r²SCAN+rVV10, 0.35 (39%) in optB88-vdW and 0.16 (18%) in RPBE. On average rev-vdW-DF2 put the 7 from the gas 0.56 eV (77%) too low, the 5 splittings on the surface 0.29 eV (31%) too low and the 3 recombinations 0.28 eV (22%) too high. In rev-vdW-DF2, 29 differences between them of over 0.2 eV (0.87 on average) were 58% off, and 86% had the right sign. So rev-vdW-DF2 missed our pass mark (0.2 eV and 25%, with differences under 50% off and 85% right in sign). RPBE met it. Trends between faces are barely tested. No measured case had a halogen, a precursor or a large ligand, or was on Mo or a silicide.", "A random 162 steps were searched again on PET-MAD alone, about three times as hard and from another seed. In rev-vdW-DF2 its top was over 0.1 eV lower (about 14% of a typical barrier) in 24, and that much higher in 11. Only 10 of the lower ones were converged saddles that lead to the products, and those were at most 0.5 eV lower.", "As a test of the program alone, VASP made r²SCAN+rVV10 single points on the same structures for 1099 steps of smaller fragments without spin. Its barriers differed from our DFT code's by a mean 0.004 eV (0.6% of their mean size), and by at most 0.03."], "outcome": "The top is a saddle that was converged on DFT's forces, with a negative curvature along its mode. DFT relaxations from its two sides gave the structures before and after it. Those could stop at 0.05 eV/Å, so either may be a shelf and no true minimum.", "top_above_the_reactants_eV": {"rev-vdW-DF2": 1.46, "r²SCAN+rVV10": 1.28, "optB88-vdW": 1.55, "RPBE": 1.68, "range": "0.40 eV, 27% of their mean size (0.27 eV without RPBE)"}, "reaction_energy_eV": {"rev-vdW-DF2": 0.26, "r²SCAN+rVV10": 0.15, "optB88-vdW": 0.32, "RPBE": 0.46, "range": "0.31 eV, 104% of their mean size (0.17 eV without RPBE)", "signs": "agree"}, "rates": {"about": "By transition-state theory, at kT/h over the highest in free energy of the top and the two sides, with no tunnelling, diffusion or count of equivalent paths. Where two fragments meet, a constant is per site, and is to be multiplied by both coverages. The adsorbate's atoms vibrate harmonically on a rigid slab, with imaginary modes and those under 50 cm⁻¹ raised to that, which understates the entropy of what is loosely bound.", "°C": [200, 300, 400], "forward": {"rev-vdW-DF2_zero_point_change_to_the_top_eV": -0.21, "rev-vdW-DF2_prefactor_over_the_top_at_300_°C_per_s": "3.9e+12", "log10_rate_constant_per_s": {"rev-vdW-DF2": [-0.9, 1.6, 3.3], "r²SCAN+rVV10": [1.1, 3.2, 4.6], "optB88-vdW": [-1.7, 0.8, 2.6], "RPBE": [-3.1, -0.3, 1.7], "range": [4.2, 3.5, 2.9], "range_without_RPBE": [2.8, 2.4, 2.0]}}, "backward": {"rev-vdW-DF2_zero_point_change_to_the_top_eV": -0.14, "rev-vdW-DF2_prefactor_over_the_top_at_300_°C_per_s": "4.1e+12", "log10_rate_constant_per_s": {"rev-vdW-DF2": [1.2, 3.2, 4.6], "r²SCAN+rVV10": [2.0, 3.8, 5.2], "optB88-vdW": [1.0, 3.0, 4.5], "RPBE": [1.1, 3.1, 4.5], "range": [1.0, 0.8, 0.7], "range_without_RPBE": [1.0, 0.8, 0.7]}}}, "in_rev-vdW-DF2": {"apart": {"dmap*": "O to 3 Ni; N to 1 Ni", "O*": "O to 3 Ni", "CH3N(CH2)CH2CH(CH3)O*": "C to 1 Ni; N to 1 Ni; O to 3 Ni", "OH*": "O to 3 Ni"}, "along_the_path": {"before": {"eV_against_the_top_on_the_structures_mesh": -1.55, "parting_C16–H19_Å": 1.1, "forming_H19–O20_Å": 2.48, "bonded": "O to 3 Ni (×2); N to 1 Ni"}, "top": {"eV_against_the_top_on_the_structures_mesh": 0.0, "parting_C16–H19_Å": 1.5, "forming_H19–O20_Å": 1.23, "bonded": "O to 3 Ni (×2); N to 1 Ni; C to 1 Ni"}, "after": {"eV_against_the_top_on_the_structures_mesh": -0.94, "parting_C16–H19_Å": 3.47, "forming_H19–O20_Å": 0.97, "bonded": "O to 3 Ni (×2); N to 1 Ni; C to 1 Ni"}}, "at_the_top": {"bonds_to_the_slab_Å": {"O7–Ni(s)": [1.94, 1.96, 2.07], "N11–Ni(s)": [2.06], "C16–Ni(s)": [2.19], "O20–Ni(s)": [1.89, 1.91, 2.13]}, "own_bonds_Å": {"C1–C5": 1.52, "C5–O7": 1.44, "C5–C8": 1.54, "C8–N11": 1.49, "N11–C12": 1.48, "N11–C16": 1.5, "H19–O20": 1.23}, "bader_charge_e": -1.33, "bader_charges_e": {"C1": 0.02, "C5": 0.48, "O7": -1.04, "C8": 0.28, "N11": -0.91, "C12": 0.28, "C16": -0.04, "O20": -1.01}, "work_function_eV": {"clean": 5.33, "with_it": 3.83}, "d_band_centre_of_the_bonded_atoms_when_clean_eV": -1.46, "moment_of_the_cell_μB": {"clean": 41.45, "with_it": 41.85}, "largest_move_of_a_slab_atom_Å": 0.18, "wavenumbers_cm-1": "1513i 77 102 115 180 201 205 229 235 251 302 309 334 343 374 407 450 475 510 517 534 558 806 821 891 895 944 995 1025 1038 1066 1097 1119 1146 1159 1197 1252 1279 1283 1300 1341 1358 1387 1398 1420 1429 1430 1439 1441 2848 2869 2881 2912 2927 2931 2935 2996 3004 3019 3032", "structure_Å": "C1 0.00 0.00 3.44; H2 0.49 0.87 2.98; H3 0.26 -0.04 4.51; H4 -1.09 0.13 3.35; C5 0.42 -1.28 2.73; H6 -0.10 -2.14 3.18; O7 0.00 -1.22 1.36; C8 1.94 -1.46 2.84; H9 2.42 -0.57 2.38; H10 2.21 -1.49 3.91; N11 2.52 -2.66 2.17; C12 2.01 -3.88 2.84; H13 0.93 -3.99 2.67; H14 2.51 -4.77 2.43; H15 2.21 -3.82 3.93; C16 4.02 -2.65 2.23; H17 4.37 -1.61 2.21; H18 4.36 -3.05 3.21; H19 4.53 -3.94 1.68; O20 4.74 -5.11 1.33; Ni(s) -0.18 -2.65 0.04; Ni(s) -1.44 -0.43 0.09; Ni(s) 1.11 -0.40 -0.01; Ni(s) 2.29 -2.62 0.13; Ni(s) 4.75 -2.57 0.18; Ni(s) 6.07 -4.72 0.04; Ni(s) 3.47 -4.78 -0.06; Ni(s) 4.77 -6.83 0.06"}}, "run_times": ["a search for a fragment's poses with the learned potential PET-MAD (83 atoms): 732 s on 16 vCPUs (AMD EPYC).", "a search for a step's saddles with the learned potential PET-MAD (84 atoms): 1,551 s on 16 vCPUs (Intel Xeon).", "rev-vdW-DF2 search for a saddle and its ends in our DFT code, with the learned potential PET-MAD choosing the steps (84 atoms): 1,069 s on 16 vCPUs (AMD EPYC).", "rev-vdW-DF2 relaxation of a slab in our DFT code (64 atoms): 78 s on 16 vCPUs (AMD EPYC).", "rev-vdW-DF2 single point on a slab in our DFT code, with a search for lower electronic states, 3 runs (64 to 84 atoms): 145 to 168 s each on 16 vCPUs (AMD EPYC, Intel Xeon).", "r²SCAN+rVV10 single point on a slab in our DFT code, with a search for lower electronic states, 2 runs (64 to 84 atoms): 550 to 1,191 s each on 16 vCPUs (Intel Xeon).", "optB88-vdW single point on a slab in our DFT code, with a search for lower electronic states, 2 runs (64 to 84 atoms): 158 to 251 s each on 16 vCPUs (AMD EPYC).", "RPBE single point on a slab in our DFT code, with a search for lower electronic states, 2 runs (64 to 84 atoms): 147 to 316 s each on 16 vCPUs (AMD EPYC, Intel Xeon).", "searches for saddles and their ends with a learned potential, and not DFT (84 atoms): 22 s on one shared H100.", "rev-vdW-DF2 force constants of an adsorbate by finite differences in our DFT code, 4 runs (84 atoms): 735 to 2,554 s each on 16 vCPUs (AMD EPYC, Intel Xeon)."]}